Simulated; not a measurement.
{"formula": "Cs6AuH4", "space_group": "Cmcm", "property": "plasma frequency and Fermi velocity", "method": {"name": "r²SCAN+rVV10", "program": "The DFT code and BoltzTraP2 26.3.1", "known_error": "In our tests on 28 metals, its plasma frequencies missed the measured ones by 13% in the median and were mostly too high, most of all in the magnets Fe and FeSn, at 1.7 and 2.6 times the measured."}, "notes": ["BoltzTraP2 interpolated the bands from 408 irreducible k-points. The sums over the Fermi surface are at 300 K, without spin–orbit coupling. The plasma frequency is Drude's, unscreened. All electrons are taken to have one mean free path λ, which isn't calculated. Correlations that make electrons heavier are left out."], "structure": {"cell": {"a": 4.599, "b": 14.777, "c": 22.771}, "sites": [["Cs", "4a", 0, 0, 0], ["Cs", "4c", 0, 0.161, 0.25], ["Cs", "8f", 0, 0.2683, 0.5853], ["Cs", "8f", 0, 0.4604, 0.1535], ["Au", "4c", 0, 0.8448, 0.25], ["H", "8f", 0, 0.0952, 0.1208], ["H", "8f", 0, 0.3623, 0.0373]], "relaxed_in": "r²SCAN+rVV10", "starting_structure": "a calculated one from the Alexandria database"}, "values": {"plasma_frequency_eV": 1.57, "rms_fermi_velocity_1e5_m_per_s": 2.92, "resistivity_times_mean_free_path_1e-16_ohm_m2": 60.4, "lowest_plasma_frequency_eV": 0.96, "highest_plasma_frequency_eV": 2.28, "resistivity_times_mean_free_path_along_best_axis_1e-16_ohm_m2": 29.8, "resistivity_times_mean_free_path_along_worst_axis_1e-16_ohm_m2": 155}, "ground_state": {"method": "r²SCAN+rVV10", "program": "dft", "energy_above_hull_meV_per_atom": 44, "magnetic_order": "none"}, "notes_on_the_results": {"notes": ["The plasma frequency is 2.28 eV along a, 1.14 along c and 0.96 along b, with a root mean square of 1.57. On their own k-mesh, these sums have 0.39 states per eV and atom at the Fermi level.", "The resistivity times λ is 29.8 × 10⁻¹⁶ Ω m² along a, 103 along c and 155 along b, with a harmonic mean of 60.4.", "The remaining notes are on the crystal's structure and ground state.", "The ground state's Fermi level lies about 0.4 eV above a gap of about 2.3 eV, with 2 electrons between them for every 22 atoms."]}, "run_times": {"this_property": ["r²SCAN+rVV10 single point with band energies, 7 runs (22 atoms, 96 k-points): from 32 s (bands at 32 k-points) to 2.0 min (bands at 320 k-points) on 16 vCPUs (Intel Xeon), summing to 11 min.", "BoltzTraP2, band interpolation and Boltzmann transport, 4 runs (22 atoms, 4 bands): from 2 s (32 irreducible k-points) to 2 s (408 irreducible k-points) on 4 vCPUs (AMD EPYC), summing to 8 s.", "Together these used 2.8 vCPU-hours."]}}